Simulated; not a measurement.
{"formula": "MnUSe4", "space_group": "P2/m", "property": "Bader charges", "method": {"name": "r²SCAN+rVV10, with Bader's analysis of the density", "program": "our DFT code", "known_error": "In our tests on over 100 crystals, our DFT code's and VASP's mean charges of an element differed by 0.01 e in the median, and by about 0.3 e at most, in perchlorates, where our DFT code's match a calculation with all the electrons."}, "notes": ["Sites are numbered by element in the order of the structure's list, and are given only where an element's atoms differ by 0.05 e or more.", "A Bader charge is not an oxidation state: in a salt it's usually smaller, and in an alloy it also counts how the atoms share the space.", "Our own script averages the atoms' charges, and gives any maximum of the density on a bond between two like atoms of a non-metal or metalloid to those atoms.", "Electrons between the atoms, as in an electride, count as an atom's unless the density has a maximum there.", "The values leave out spin–orbit coupling.", "The remaining notes are on the crystal's structure and ground state.", "A partly filled 5f shell has several states in r²SCAN, and a calculation can end in one that is up to 0.1 eV per atom above the lowest, with another gap and another ranking of the magnetic orders.", "The ground state's moments on uranium are the spins alone, without the orbital moments that spin–orbit coupling brings. The real moments on uranium, and their order, may be quite different, or they may vanish.", "r²SCAN puts the filled 5f levels of uranium too high and the empty ones too low, which can close a gap, and then makes its magnetic order unreliable.", "Without a U, r²SCAN+rVV10 can turn an insulating sulfide or selenide with moments into a metal, as r²SCAN did GaV₄S₈ in our tests, though most such metals had no gap in HSE06 either.", "r²SCAN+rVV10 can give a metal moments that are too large, or that the real one lacks, and can choose the wrong order."], "caution": "The crystal's structure or ground state is in some doubt; see the notes after the results.", "structure": {"cell": {"a": 6.393, "b": 3.947, "c": 6.155, "beta": 88.55}, "sites": [["Mn", "1a", 0, 0, 0], ["U", "1e", 0.5, 0.5, 0], ["Se", "2m", 0.3106, 0, 0.2555], ["Se", "2n", 0.1551, 0.5, 0.7584]], "relaxed_in": "r²SCAN+rVV10", "starting_structure": "a calculated one from the Alexandria database"}, "values": {"mean_charges_e": {"Mn": 1.16, "U": 1.96, "Se": -0.78}, "charges_of_unlike_sites_e": {"Se1": -0.81, "Se2": -0.75}, "mean_basin_volumes_Å3": {"Mn": 11.6, "U": 19.4, "Se": 31.1}}, "ground_state": {"method": "r²SCAN+rVV10", "program": "our DFT code", "energy_above_hull_meV_per_atom": 92, "magnetic_order": "ferromagnetic"}, "notes_on_the_results": {"notes": ["The remaining notes are on the crystal's structure and ground state.", "The gap depends on the magnetic order: on the k-points of the final runs in r²SCAN+rVV10, an order with opposed spins at +16.5 meV per Mn or U atom has a gap of about 0.5 eV, where the given order has none."]}, "run_times": {"this_property": ["Our DFT code, r²SCAN+rVV10 single point with Bader charges (12 atoms, 336 k-points, spin-polarised): 15 min on 32 vCPUs (Intel Xeon)."]}}